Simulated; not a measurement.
{"formula": "Ca12Al14O33", "space_group": "I-4", "property": "the optical frequencies, with the atoms that move in each", "method": {"name": "lattice dynamics at Γ, starting from the crystal as relaxed in RPBE", "program": "our DFT code", "run_in": "RPBE", "as_run": ["Our DFT code calculated the vibrations at Γ by perturbation theory in RPBE, for the relaxed crystal."], "in_general": "The harmonic frequencies at the zone centre of the primitive cell are calculated in the ground state's own method and magnetic order, for a metal or an insulator. They leave out the longitudinal shift, anharmonicity and the rest of the zone, so they can't show that a crystal is stable. Against 15 or more crystals' measurements, r²SCAN's and HSE06's highest frequency was typically 2 or 3% off, more if soft. Our DFT code gives the force constants, or VASP the forces on displaced atoms, from which our own scripts take them. The scripts impose the crystal's symmetry and the acoustic sum rule, and find the modes.", "caveats": ["The real crystal has an extra oxide ion in a sixth of its cages, at random. This is an ordered model of it."]}, "notes": ["Our DFT code calculated the vibrations at Γ by perturbation theory in RPBE, for the relaxed crystal."], "structure": {"cell": {"a": 12.234, "c": 12.126}, "sites": [["Ca", "4e", 0, 0, 0.3248], ["Ca", "4f", 0, 0.5, 0.5141], ["Ca", "8g", 0.1116, 0.2464, 0.1234], ["Ca", "8g", 0.1356, 0.7532, 0.6236], ["Al", "2a", 0, 0, 0], ["Al", "2c", 0, 0.5, 0.25], ["Al", "8g", 0.0167, 0.7695, 0.8569], ["Al", "8g", 0.018, 0.7299, 0.3926], ["Al", "8g", 0.1259, 0.2505, 0.6256], ["O", "2b", 0, 0, 0.5], ["O", "8g", 0.0351, 0.1929, 0.7232], ["O", "8g", 0.0371, 0.308, 0.5252], ["O", "8g", 0.0575, 0.597, 0.3411], ["O", "8g", 0.0593, 0.8933, 0.9209], ["O", "8g", 0.0669, 0.3174, 0.9361], ["O", "8g", 0.0696, 0.1951, 0.3078], ["O", "8g", 0.1475, 0.7116, 0.8167], ["O", "8g", 0.1532, 0.7798, 0.4267]], "relaxed_in": "RPBE", "starting_structure": "a calculated one from the Alexandria database"}, "values": {"lowest_optical_vibration_at_Γ_in_cm⁻¹": 57, "highest_vibration_at_Γ_without_the_longitudinal_shift_in_cm⁻¹": 870}, "notes_on_the_results": {"notes": ["Optical vibrations at Γ in cm⁻¹, each with the element that has the largest share of its kinetic energy: 57 (×2, 73% O), 74 (72% Ca), 81 (×2, 75% O), 101 (49% O), 117 (×2, 50% O), 121 (60% O), 128 (×2, 59% Ca), 133 (71% Ca), 133 (63% Ca), 138 (×2, 66% Ca), 144 (60% Ca), 145 (×2, 47% O), 146 (62% Ca), 148 (64% Ca), 150 (×2, 73% Ca), 153 (57% O), 158 (63% Ca), 160 (55% Ca), 160 (72% Ca), 161 (×2, 49% Ca), 164 (×2, 66% Ca), 166 (46% Ca), 170 (75% Ca), 172 (57% Ca), 175 (54% O), 177 (×2, 44% Ca), 187 (×2, 63% Ca), 192 (51% O), 193 (52% O), 194 (×2, 48% Ca), 201 (43% Ca), 208 (×2, 52% O), 211 (49% O), 220 (50% O), 220 (×2, 51% O), 220 (67% O), 228 (×2, 54% Ca), 228 (71% O), 228 (47% O), 235 (×2, 58% O), 236 (49% Ca), 239 (70% Ca), 241 (49% Ca), 243 (×2, 60% Ca), 246 (61% O), 252 (×2, 52% O), 254 (66% O), 255 (46% O), 255 (62% O), 257 (×2, 61% O), 260 (60% O), 268 (×2, 60% O), 271 (56% O), 278 (67% O), 283 (70% O), 285 (×2, 64% O), 289 (80% O), 291 (83% O), 294 (×2, 70% O), 301 (81% O), 311 (82% O), 315 (×2, 56% O), 323 (51% O), 323 (70% O), 324 (×2, 52% O), 326 (53% O), 335 (×2, 61% O), 340 (71% O), 358 (×2, 73% O), 359 (77% O), 365 (80% O), 367 (74% O), 380 (×2, 65% O), 382 (80% O), 383 (×2, 77% O), 385 (77% O), 389 (67% O), 394 (×2, 70% O), 395 (75% O), 395 (68% O), 404 (77% O), 411 (77% O), 411 (×2, 78% O), 414 (74% O), 426 (60% O), 432 (×2, 60% O), 474 (×2, 57% O), 482 (61% O), 487 (69% O), 489 (59% O), 507 (60% O), 530 (65% O), 537 (×2, 59% O), 542 (60% O), 542 (56% Al), 551 (×2, 53% Al), 560 (51% Al), 568 (×2, 65% Al), 573 (57% Al), 581 (×2, 68% Al), 587 (51% Al), 592 (51% Al), 593 (71% Al), 600 (57% Al), 610 (×2, 64% Al), 726 (70% O), 733 (×2, 58% O), 735 (59% O), 753 (75% O), 756 (×2, 73% O), 759 (74% O), 765 (62% O), 769 (×2, 66% O), 771 (×2, 74% O), 780 (75% O), 786 (72% O), 789 (72% O), 791 (×2, 72% O), 802 (55% O), 819 (79% O), 828 (84% O), 829 (×2, 75% O), 831 (86% O), 838 (86% O), 838 (×2, 83% O), 858 (76% O), 859 (81% O), 866 (×2, 75% O), 870 (74% O). In a polar crystal these are the transverse frequencies.", "Each element's frequency in cm⁻¹, if one of its atoms moved in every primitive cell, all in step, with the other atoms held, as a root mean square over sites and directions: Ca 212, Al 513 and O 489. The root mean square of all the frequencies at Γ, with the three acoustic ones as zero, is 453 cm⁻¹."]}, "run_times": {"this_calculation": ["Our DFT code, RPBE DFPT Γ-point phonons with their ground state (59 atoms, 3×3×3 k-mesh): 6.1 min on 16 vCPUs (AMD EPYC)."]}}